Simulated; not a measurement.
{"formula": "Hf2NiSb", "space_group": "P2_1/m", "property": "electric field gradients and quadrupole couplings", "method": {"name": "r²SCAN", "program": "our DFT code", "known_error": "In our tests on 74 crystals, none a known magnet or with a U, 83 quadrupole couplings lay typically 10% from the measured ones, but small ones can be far off, and in four salts with nearly degenerate d orbitals Fe's Mössbauer splittings were mostly 1.6 to 3 times too large."}, "notes": ["The gradients are for atoms at rest. Vzz is the tensor's principal value of largest size. A coupling is the size of eQVzz/h, for the isotope's tabulated quadrupole moment Q (Stone, IAEA, INDC(NDS)-0833, 2021). A site's number counts its element's sites in the structure's order.", "Spin–orbit coupling is left out, which can move the gradients at and beside Hf and Sb. In our tests it moved some heavy elements' by next to nothing, and Bi's in Bi₂Se₃ by over half.", "The gradient at Ni is less sure than the known error says. In our repeats of gradients over 0.3 × 10²¹ V/m² that passed our other checks, our DFT code's and VASP's sizes differed by over a quarter at 17 of 48 sites of Ni and 12 of 44 of Ir, against 4% of all others.", "The gradients are those of the magnetic state, whose order, uneven filling of the orbitals or slight distortion can give a site a gradient or an asymmetry that the structure's symmetry forbids. Where it makes a site's atoms differ, the largest is given. An NQR line leaves out the hyperfine field of that order, which would split it."], "caution": "Some of these results are doubtful; see the notes after them.", "values": {"sites": {"Hf1": {"Vzz_1e21_V_per_m2": 9.37, "asymmetry": 0.11, "isotope": "177Hf", "quadrupole_coupling_size_MHz": 763, "highest_NQR_line_MHz": 163}, "Hf2": {"Vzz_1e21_V_per_m2": 7.87, "asymmetry": 0.92, "isotope": "177Hf", "quadrupole_coupling_size_MHz": 641, "highest_NQR_line_MHz": 125}, "Ni": {"Vzz_1e21_V_per_m2": -4.43, "asymmetry": 0.09, "isotope": "61Ni", "quadrupole_coupling_size_MHz": 17.4, "highest_NQR_line_MHz": 8.7}, "Sb": {"Vzz_1e21_V_per_m2": -1.27, "asymmetry": 0.11, "Vzz_axis": "at 89° to its shortest bond (to Ni)", "isotope": "121Sb", "quadrupole_coupling_size_MHz": 16.7, "highest_NQR_line_MHz": 5.01}}}, "structure": {"cell": {"a": 5.558, "b": 3.767, "c": 7.728, "beta": 108.13}, "sites": [["Hf", "2e", 0.1767, 0.25, 0.4084], ["Hf", "2e", 0.7555, 0.25, 0.9433], ["Ni", "2e", 0.1231, 0.25, 0.7955], ["Sb", "2e", 0.6184, 0.25, 0.2893]], "relaxed_in": "r²SCAN", "starting_structure": "a calculated one from the Alexandria database"}, "ground_state": {"method": "r²SCAN", "program": "our DFT code", "energy_above_hull_meV_per_atom": 32, "magnetic_order": "ferromagnetic", "kind_of_order_is_decided_in_this_method": false}, "notes_on_the_results": {"notes": ["By Löwdin's projections, Sb's p orbital along the axis of Vzz holds 1.28 electrons, and the two across it 1.27 each on average. These counts move charge from anions to cations, so they compare only between sites with like neighbours, and to about 0.03 electron. In our tests an imbalance of under 0.2 electron followed the gradient poorly.", "At Hf1, Hf2 and Ni, a coarser mesh of k-points may change the gradient by up to a quarter, or by 0.04 × 10²¹ V/m² where it is small.", "Where the asymmetry is near 1, Vzz's sign and axis say little.", "The remaining notes are on the crystal's structure and ground state.", "The magnetic order is undecided, since the lowest states are too close to rank with confidence. DFT often gives a metal weak moments that the real one lacks, so this one's may not be real."]}, "run_times": {"this_property": ["Our DFT code, r²SCAN single point with electric field gradients, 2 runs (8 atoms, spin-polarised): 2.1 min (1,188 k-points) and 4.7 min (2,574 k-points) on 16 vCPUs (AMD EPYC).", "Our DFT code, r²SCAN single point (8 atoms, 616 k-points, spin-polarised): 71 s on 16 vCPUs (AMD EPYC).", "Together these used 2.1 vCPU-hours."]}}